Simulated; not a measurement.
{"formula": "Y2Ir4AlGe3", "space_group": "P-4m2", "property": "plasma frequency and Fermi velocity", "method": {"name": "r²SCAN", "program": "The DFT code and BoltzTraP2 26.3.1", "known_error": "In our tests on 28 metals, its plasma frequencies missed the measured ones by 13% in the median and were mostly too high, most of all in the magnets Fe and FeSn, at 1.7 and 2.6 times the measured."}, "notes": ["BoltzTraP2 interpolated the bands from 126 irreducible k-points. The sums over the Fermi surface are at 300 K, without spin–orbit coupling. The plasma frequency is Drude's, unscreened. All electrons are taken to have one mean free path λ, which isn't calculated. Correlations that make electrons heavier are left out."], "values": {"plasma_frequency_eV": 3.91, "rms_fermi_velocity_1e5_m_per_s": 4.08, "resistivity_times_mean_free_path_1e-16_ohm_m2": 14.8, "lowest_plasma_frequency_eV": 2.89, "highest_plasma_frequency_eV": 4.33, "resistivity_times_mean_free_path_along_best_axis_1e-16_ohm_m2": 12.8, "resistivity_times_mean_free_path_along_worst_axis_1e-16_ohm_m2": 21.5}, "structure": {"cell": {"a": 4.137, "c": 10.329}, "sites": [["Y", "2g", 0, 0.5, 0.2474], ["Ir", "1a", 0, 0, 0], ["Ir", "1b", 0.5, 0.5, 0], ["Ir", "2g", 0, 0.5, 0.6352], ["Al", "1c", 0.5, 0.5, 0.5], ["Ge", "1d", 0, 0, 0.5], ["Ge", "2g", 0, 0.5, 0.8688]], "relaxed_in": "r²SCAN", "starting_structure": "a calculated one from the Alexandria database"}, "ground_state": {"method": "r²SCAN", "program": "dft", "energy_above_hull_meV_per_atom": 64, "magnetic_order": "none"}, "notes_on_the_results": {"notes": ["The plasma frequency is 4.33 eV in the ab plane and 2.89 along c, with a root mean square of 3.91. On their own k-mesh, these sums have 0.62 states per eV and atom at the Fermi level.", "The resistivity times λ is 12.8 × 10⁻¹⁶ Ω m² in the ab plane and 21.5 along c, with a harmonic mean of 14.8."]}, "run_times": {"this_property": ["r²SCAN single point with band energies (10 atoms, 256 k-points, bands at 50 k-points): 25 s on 4 vCPUs (AMD EPYC).", "r²SCAN single point with band energies, 2 runs (10 atoms, 256 k-points): 22 s (bands at 126 k-points) and 25 s (bands at 320 k-points) on 16 vCPUs (AMD EPYC).", "BoltzTraP2, band interpolation and Boltzmann transport, 2 runs (10 atoms, 7 bands): 4 s (50 irreducible k-points) and 4 s (126 irreducible k-points) on 4 vCPUs (AMD EPYC).", "Together these used 15 vCPU-minutes."]}}